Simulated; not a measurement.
{"material": "amorphous Si₇₂Y₂₈ oxide", "family": "silicate glasses and oxynitrides", "design": {"base": "Si", "second": "Y", "second_percent": 28, "third": null, "third_percent": 0, "fourth": null, "fourth_percent": 0, "nitrogen": 0}, "nominal_atomic_percent": {"O": 65.03, "Si": 25.17, "Y": 9.79}, "method": "One cell of this glass, which learned potentials quenched from the melt and DFT then relaxed. One cell's values scatter about the glass's. Springs kept the hot anions from pairing. So fast a quench leaves more disorder than a real glass has, and the composition may really crystallise or unmix. VASP then calculated the cells in r²SCAN+rVV10 at one k-point, without spin. A cell counts as relaxed if no force is over 0.15 eV/Å. A learned potential proposes how the ions follow a strain or a field, and directions in which it slides are pinned. That can leave one cell's modulus a fifth too high. The moduli are Voigt's averages, an upper bound. Neighbours are counted within 1.32 times the cation's usual distance to its three nearest anions, and their means are over the cations. The mean bond length averages each kind of bond's median. The formation energy is from the elements' crystals and molecules, whose runs had their own cutoff and k-meshes, with no correction. The electrons' responses are plain r²SCAN's. The spectrum is of independent electrons on a finer mesh, with the empty bands raised by HSE06's shift. Tauc's line is fitted where α is 30,000 to 200,000 per cm, and no gap is given where it ends well below the cells' lowest transitions. The index is at 633 nm, from ε∞ in a finite field, with that spectrum's dispersion.", "check_against_measurements": {"summary": "Against measurements on dense films and bulk glasses of oxides and oxynitrides, this method's mean error, and its root-mean-square error in a change, were: density 1% low and 5% (45 cases); Young's modulus 18% low and 21% (29 cases); index 1% high and 3% (34 cases); dielectric constant κ 3% low and 37% (76 cases); Tauc gap 13% low and 23% (31 cases, and 1 with no value). Over amorphous materials of all sorts, they were 1% high and 2% for 50 bond lengths, and 1% high and 13% for 53 coordination numbers. No formation energy or thermal conductivity was compared.", "properties": {"density": {"bar": "met", "least_change_taken_as_resolved": "12%"}, "Young's modulus": {"bar": "missed, with an error in a change of 21% (23% among films), against a bar of 11% and 64% for predicting no change", "least_change_taken_as_resolved": "26%"}, "refractive index": {"bar": "missed, with an error in a change of 4.1% among films, against a bar of 3.5% and 19% for predicting no change", "least_change_taken_as_resolved": "7%"}, "dielectric constant κ": {"bar": "missed, with an error in a change of 37% (45% among films), against a bar of 15% and 90% for predicting no change", "least_change_taken_as_resolved": "57%"}, "Tauc gap": {"bar": "missed, with an error in a change of 23%, against a bar of 9% and 39% for predicting no change", "least_change_taken_as_resolved": "26%"}, "mean bond length": {"bar": "missed, with an error in a change of 2.7% among films, against a bar of 2% and 22% for predicting no change", "least_change_taken_as_resolved": "4%"}, "mean coordination number": {"bar": "missed, with an error in a change of 13% (15% among films), against a bar of 10% and 69% for predicting no change", "least_change_taken_as_resolved": "17%"}}}, "atoms_in_the_cell": {"O": 65, "Si": 25, "Y": 10}, "density_g_per_cm3": 3.345, "youngs_modulus_gpa": 93.731, "mean_coordination": 4.771, "mean_bond_length_angstrom": 1.901, "formation_energy_ev_per_atom": -3.227, "static_dielectric_constant": 8.556, "refractive_index": 1.658, "tauc_gap_ev": 6.627, "bulk_modulus_gpa": 68.233, "shear_modulus_gpa": 36.871, "electronic_dielectric_constant": 2.706, "hse06_gap_between_levels_at_gamma_ev": 5.667, "failures": [], "structure_from_the_learned_potential": {"cubic_cell_side_angstrom": 10.959, "positions_angstrom": {"O": [[7.038, 8.502, 10.248], [0.807, 7.501, 8.209], [3.78, 1.291, 0.178], [5.159, 2.774, 1.63], [3.002, 3.706, 2.24], [0.866, 2.613, 3.814], [10.489, 3.203, 6.224], [0.977, 0.048, 3.316], [4.967, 10.192, 9.877], [5.656, 6.583, 1.765], [1.625, 4.34, 0.09], [6.26, 6.703, 4.331], [4.535, 4.093, 5.232], [0.708, 7.383, 10.918], [2.88, 6.951, 6.358], [2.626, 10.075, 7.799], [5.217, 5.243, 8.075], [7.649, 2.109, 2.258], [4.43, 8.339, 3.379], [3.752, 3.324, 9.099], [10.775, 9.784, 8.904], [4.615, 9.544, 5.865], [8.852, 5.76, 4.347], [6.436, 3.14, 6.771], [4.409, 0.849, 7.224], [7.038, 8.662, 2.798], [0.248, 6.753, 5.316], [5.067, 8.105, 8.331], [5.675, 1.643, 4.814], [6.914, 9.967, 8.069], [1.84, 4.876, 4.904], [7.283, 3.39, 0.062], [10.689, 9.902, 0.51], [6.382, 0.856, 0.383], [4.778, 5.159, 10.692], [2.663, 0.133, 5.307], [0.969, 5.116, 7.219], [2.855, 5.916, 9.095], [2.12, 9.679, 10.551], [0.511, 3.3, 8.817], [9.275, 8.586, 4.323], [1.72, 1.811, 1.375], [9.773, 8.466, 6.806], [0.056, 0.643, 5.755], [8.692, 1.298, 6.823], [4.024, 7.764, 0.023], [2.042, 2.554, 6.835], [6.952, 4.036, 4.339], [0.81, 9.182, 5.185], [0.885, 0.915, 9.87], [10.235, 1.681, 1.949], [0.607, 5.072, 2.299], [7.057, 10.22, 4.815], [7.656, 6.037, 10.659], [9.188, 7.834, 0.868], [4.552, 10.206, 1.597], [3.562, 1.356, 3.065], [0.67, 8.295, 2.337], [7.732, 4.373, 8.661], [7.019, 5.695, 6.416], [9.213, 2.004, 4.318], [9.326, 7.489, 9.207], [3.018, 6.165, 1.594], [9.69, 4.39, 10.46], [8.74, 10.703, 2.895]], "Si": [[10.466, 8.23, 5.362], [10.405, 8.349, 8.293], [1.617, 6.046, 5.996], [8.059, 9.507, 3.77], [1.099, 10.722, 4.915], [0.799, 3.471, 7.265], [4.065, 4.863, 9.239], [2.011, 4.844, 1.588], [8.107, 4.545, 10.244], [6.579, 2.333, 1.056], [0.798, 1.517, 2.657], [6.048, 9.169, 9.121], [3.591, 10.543, 6.624], [5.848, 3.197, 5.194], [4.936, 0.098, 0.288], [4.433, 6.373, 0.714], [7.373, 5.537, 4.785], [5.817, 7.6, 3.0], [10.769, 8.291, 0.987], [6.603, 4.566, 7.553], [8.891, 1.337, 2.87], [0.655, 10.317, 10.205], [3.539, 2.211, 1.662], [8.295, 7.516, 10.506], [9.816, 1.729, 5.832]], "Y": [[0.602, 5.668, 9.529], [2.887, 2.858, 4.733], [0.136, 2.7, 10.874], [6.711, 0.55, 6.67], [4.93, 10.662, 3.769], [10.697, 4.632, 4.133], [2.854, 8.189, 9.047], [2.694, 8.618, 1.595], [2.871, 1.469, 8.791], [4.958, 7.305, 6.292]]}}, "structure_relaxed_by_dft": {"cubic_cell_side_angstrom": 10.931, "positions_angstrom": {"O": [[7.007, 8.496, 10.258], [0.794, 7.476, 8.195], [3.751, 1.279, 0.165], [5.128, 2.757, 1.615], [2.987, 3.691, 2.249], [0.863, 2.6, 3.814], [10.445, 3.203, 6.197], [0.954, 0.036, 3.308], [4.932, 10.151, 9.83], [5.65, 6.533, 1.774], [1.643, 4.31, 0.079], [6.249, 6.703, 4.335], [4.541, 4.126, 5.243], [0.706, 7.356, 10.914], [2.868, 6.953, 6.352], [2.614, 10.037, 7.775], [5.227, 5.243, 8.046], [7.602, 2.083, 2.244], [4.406, 8.311, 3.357], [3.766, 3.306, 9.044], [10.727, 9.758, 8.884], [4.625, 9.501, 5.856], [8.846, 5.78, 4.304], [6.442, 3.143, 6.758], [4.405, 0.84, 7.198], [7.016, 8.634, 2.771], [0.237, 6.732, 5.299], [5.068, 8.062, 8.31], [5.641, 1.657, 4.796], [6.92, 9.929, 8.052], [1.845, 4.874, 4.878], [7.261, 3.39, 0.055], [10.659, 9.874, 0.522], [6.361, 0.875, 0.309], [4.775, 5.127, 10.66], [2.662, 0.11, 5.285], [0.971, 5.108, 7.195], [2.856, 5.898, 9.062], [2.115, 9.647, 10.521], [0.483, 3.302, 8.787], [9.241, 8.571, 4.307], [1.711, 1.808, 1.366], [9.712, 8.415, 6.794], [0.048, 0.642, 5.748], [8.66, 1.297, 6.837], [4.031, 7.739, 0.022], [2.032, 2.549, 6.804], [6.951, 4.036, 4.324], [0.797, 9.154, 5.208], [0.887, 0.916, 9.843], [10.201, 1.687, 1.94], [0.596, 5.056, 2.272], [7.043, 10.218, 4.774], [7.62, 6.032, 10.673], [9.158, 7.818, 0.911], [4.572, 10.189, 1.59], [3.533, 1.336, 3.059], [0.681, 8.278, 2.362], [7.749, 4.394, 8.648], [7.046, 5.695, 6.4], [9.166, 1.977, 4.31], [9.286, 7.47, 9.215], [3.018, 6.143, 1.591], [9.677, 4.41, 10.475], [8.728, 10.664, 2.843]], "Si": [[10.421, 8.201, 5.351], [10.355, 8.319, 8.28], [1.611, 6.042, 5.976], [8.037, 9.487, 3.732], [1.091, 10.689, 4.91], [0.787, 3.466, 7.237], [4.067, 4.846, 9.2], [2.01, 4.826, 1.579], [8.096, 4.554, 10.239], [6.55, 2.331, 1.032], [0.789, 1.51, 2.652], [6.038, 9.135, 9.097], [3.588, 10.497, 6.603], [5.843, 3.207, 5.185], [4.92, 0.096, 0.263], [4.435, 6.344, 0.71], [7.374, 5.54, 4.762], [5.797, 7.575, 2.99], [10.742, 8.265, 1.016], [6.622, 4.568, 7.536], [8.859, 1.33, 2.851], [0.648, 10.288, 10.18], [3.509, 2.191, 1.651], [8.264, 7.509, 10.519], [9.772, 1.724, 5.826]], "Y": [[0.603, 5.651, 9.512], [2.899, 2.876, 4.716], [0.125, 2.696, 10.838], [6.691, 0.534, 6.653], [4.9, 10.638, 3.76], [10.669, 4.626, 4.106], [2.854, 8.166, 9.014], [2.695, 8.59, 1.603], [2.868, 1.456, 8.762], [4.956, 7.246, 6.286]]}}, "run_times": ["melt and quench on the learned potential PET-MAD-S 1.6 (with VASP's single points, to correct its pressure), 6 runs (100 to 103 atoms): 5,472 to 7,511 s each on 4 vCPUs (AMD EPYC).", "r²SCAN+rVV10 relaxation in VASP, 6 runs (100 to 103 atoms): 421 to 1,598 s each on 16 vCPUs (AMD EPYC, Intel Xeon).", "r²SCAN response to a field in VASP, 4 runs (100 to 103 atoms): 1,914 to 4,726 s each on 16 vCPUs (AMD EPYC).", "r²SCAN+rVV10 force constants in VASP, 4 runs (100 to 103 atoms): 404 to 761 s each on 16 vCPUs (AMD EPYC, Intel Xeon).", "r²SCAN+rVV10 elastic constants in VASP, 6 runs (100 to 103 atoms): 676 to 3,131 s each on 16 vCPUs (AMD EPYC, Intel Xeon).", "HSE06 levels in VASP, 4 runs (100 to 103 atoms): 139 to 259 s each on 16 vCPUs (AMD EPYC).", "r²SCAN optical spectrum in VASP, 4 runs (100 to 103 atoms): 473 to 1,034 s each on 16 vCPUs (AMD EPYC, Intel Xeon).", "r²SCAN response to a field in VASP (again, by damped steps, as the Born charges had missed their sum rule) (103 atoms): 2,544 s on 16 vCPUs (AMD EPYC)."]}